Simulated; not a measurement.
{"material": "amorphous SiO₂/largely crystalline HfO₂ with an oxide layer of 75% Mg and 25% Sc", "family": "dipole layers between amorphous silica and largely crystalline hafnia", "design": {"dopant": "Mg", "codopant": "Sc", "share": 25}, "added_cations_1e14_per_cm2": {"Mg": 5.44, "Sc": 1.81}, "method": "Learned potentials made this structure. NEP89 quenched the two films, and PET-MAD relaxed them, and then, with every mass set to 25 u, melted the middle of the stack at 5000 K, held it at 3200 K for 4.5 ps, cooled it to 1400 K in 9 ps and then to 100 K, and relaxed it. r²SCAN at 500 eV (PAW, Γ point, dipole correction) then relaxed it for up to 12 steps, towards 0.12 eV/Å. Atoms tagged 0 stayed where the potentials put them, and those tagged 2 moved as one body. The undoped stacks' and crystalline oxides' values were calculated beforehand in the DFT code, with the same PAW files. A threshold shift is the vacuum step of a blank, which is the same stack with a layer of HfO₂, less this stack's.", "check_against_measurements": "This method missed its check: for six elements, differences between mean shifts were 0.32 V off, where 0.25 was allowed and predicting no change gives 0.44. That supports a large change's direction, and not its size. The other quantities are unchecked. Measured with Sc alone, in other stacks: −0.05 V for a whole film of its oxide, with fixed charge taken out (Adachi et al., ECS Transactions 11(4), 157, 2007).", "limits": "There is no silicon channel, gate metal or fixed charge, and the layer was put at the interface by hand. The potentials have no explicit long-range electrostatics. PET-MAD's energies favour large dipoles more than r²SCAN's do, so it probably exaggerates differences between layers. The slab's free faces can set its gap. The melt's height is fixed by an assumed volume for each oxide, which the added thickness mostly repeats.", "note": "This is one small glass. Its step scatters from glass to glass by 0.6 to 1.2 V, depending on the layer, so only the mean of many is a prediction. A state's shares are as the DFT code divides it among the atoms, and another division would give other shares.", "zero_of_the_shifts": "The blank only adds HfO₂ to HfO₂, which should shift nothing, yet its vacuum step lies 0.26 ± 0.05 V from that of the stack with no layer, for an unknown cause. So the zero of these shifts is unsure by about that much, and those from the blank were mostly more negative than the measured ones.", "threshold_shift_of_all_cells_V": {"mean": -0.385, "standard_error": 0.079, "cells": 128, "mean_from_the_stack_with_no_layer": -0.121}, "r2SCAN": {"vacuum_step_hafnia_less_silica_eV": -0.811, "slab_gap_eV": 3.595, "highest_filled_state_shares": {"Si": 0.0, "O": 0.94, "Hf": 0.06, "Sc": 0.0, "Mg": 0.0}, "lowest_empty_state_shares": {"Si": 0.02, "O": 0.21, "Hf": 0.02, "Sc": 0.75, "Mg": 0.01}, "threshold_shift_V": -1.494, "largest_force_left_eV_per_angstrom": 0.094, "dopants": {"Mg": {"effective_coordination_number": 4.35, "oxygen_bond_angstrom": 1.998, "share_of_its_oxygens_on_Si": 0.52, "share_of_its_oxygens_on_Hf": 0.62}, "Sc": {"effective_coordination_number": 4.1, "oxygen_bond_angstrom": 2.061, "share_of_its_oxygens_on_Si": 1.0, "share_of_its_oxygens_on_Hf": 0.12}}, "Si_O_Si_bridges": 38, "oxygens_on_one_Si": 19, "O_O_bonds": 0}, "structure_from_the_learned_potentials": {"cell_angstrom": [10.5, 10.5, 28.0], "elements": "Si O Si Si Si O O Si O O Si O O O O O Si O Si O O O O Si O Si Si O O O O Si O O O Si Si Si O O O Si Si Si Si O Si O O O O O O Si O O Si O O O O O O O O O Si O O Si O O Hf Hf O O O O Hf O Hf O O O O O O O Hf O O O O Hf Hf O O O Hf Hf O O Hf Hf O O O Hf O O O O O O O Hf Hf O Hf O O O O O O O O Hf O Hf O Hf Hf O O Hf O Hf O Hf O Hf Hf O Sc O O Sc Mg Mg O Mg O O O O Mg Mg O Mg O", "tags": "00010100000110000111010101100011010000111011011010101100001101001110101121222121112211121121222212212221221122112221221111221112121121122122111111111111111111111", "positions_angstrom": [[4.517, 4.554, 6.028], [3.075, 4.313, 6.721], [4.161, 9.939, 6.045], [10.488, 10.254, 12.063], [8.043, 7.101, 6.111], [4.322, 0.781, 10.036], [4.951, 3.144, 5.372], [3.866, 0.668, 8.526], [1.1, 3.578, 8.388], [8.564, 9.489, 8.477], [5.426, 1.963, 6.388], [6.905, 0.008, 10.304], [0.752, 3.054, 13.25], [9.339, 2.092, 8.116], [1.422, 2.11, 6.281], [8.844, 5.83, 5.514], [1.598, 0.598, 6.861], [0.566, 8.855, 12.727], [4.824, 2.314, 12.799], [1.054, 0.793, 11.426], [9.036, 8.365, 6.173], [5.915, 6.734, 11.952], [6.899, 2.22, 6.954], [2.685, 6.427, 15.714], [2.257, 0.732, 8.34], [6.898, 6.527, 10.665], [8.12, 9.435, 10.027], [7.51, 6.721, 7.608], [4.508, 1.939, 7.742], [8.569, 0.456, 6.219], [3.269, 7.149, 11.983], [2.406, 6.044, 12.774], [5.689, 4.797, 7.135], [4.985, 8.653, 13.436], [2.621, 10.382, 5.826], [6.006, 6.187, 7.907], [9.541, 4.578, 6.23], [8.461, 1.982, 6.735], [7.624, 7.963, 10.386], [5.813, 6.16, 9.483], [9.699, 6.952, 14.17], [9.264, 9.726, 7.009], [0.419, 8.0, 14.114], [4.744, 7.835, 12.094], [1.624, 3.633, 6.835], [9.877, 0.622, 13.351], [0.365, 1.685, 14.131], [5.227, 0.574, 5.574], [7.95, 5.387, 10.824], [0.638, 4.596, 5.97], [3.41, 2.716, 12.086], [5.017, 7.252, 7.186], [1.08, 5.459, 12.141], [5.408, 10.49, 10.936], [9.304, 4.631, 7.863], [4.519, 5.859, 5.037], [5.155, 7.275, 5.56], [0.322, 10.137, 7.054], [0.637, 9.026, 15.331], [5.406, 0.869, 12.307], [6.736, 7.377, 5.176], [4.14, 6.976, 15.493], [4.384, 8.617, 5.139], [4.37, 9.854, 7.685], [1.812, 6.919, 14.248], [10.001, 3.298, 10.359], [7.251, 3.515, 14.099], [8.979, 3.137, 5.713], [4.863, 8.978, 10.945], [10.008, 3.449, 8.748], [6.154, 3.323, 12.828], [1.894, 1.238, 14.372], [3.626, 2.88, 21.443], [1.804, 6.461, 18.897], [8.87, 1.469, 20.958], [3.628, 1.507, 22.917], [1.879, 3.998, 21.141], [7.06, 0.032, 18.757], [0.128, 2.883, 21.438], [6.982, 2.732, 19.238], [5.462, 1.241, 18.956], [2.768, 4.807, 16.013], [5.375, 1.469, 20.957], [3.624, 6.767, 22.888], [4.419, 2.252, 14.385], [0.444, 7.932, 19.22], [9.081, 10.153, 17.25], [1.881, 9.254, 21.129], [5.276, 6.734, 18.818], [5.22, 2.341, 17.179], [7.127, 4.328, 22.961], [0.84, 4.942, 18.25], [3.623, 4.325, 22.963], [0.13, 8.137, 21.409], [5.375, 5.476, 22.527], [8.875, 3.995, 21.146], [1.911, 10.167, 17.333], [3.633, 9.564, 22.947], [8.88, 0.213, 22.535], [0.248, 9.021, 17.56], [5.375, 3.995, 21.151], [0.129, 4.328, 22.956], [7.13, 8.134, 21.413], [3.694, 3.835, 17.696], [0.126, 6.767, 22.881], [5.372, 6.722, 20.935], [3.633, 2.681, 19.331], [8.724, 6.139, 15.907], [5.384, 9.252, 21.132], [1.879, 6.727, 20.931], [3.77, 0.221, 18.936], [7.113, 2.23, 15.112], [7.124, 1.51, 22.918], [0.131, 9.565, 22.947], [0.129, 1.509, 22.908], [8.969, 1.064, 18.922], [3.631, 8.135, 21.411], [7.124, 6.768, 22.89], [7.052, 3.598, 17.223], [3.567, 7.859, 19.266], [10.307, 4.78, 15.514], [0.054, 2.517, 19.159], [8.871, 6.724, 20.932], [7.133, 9.564, 22.952], [5.646, 4.974, 17.722], [3.546, 5.388, 18.892], [0.198, 0.021, 19.08], [1.878, 5.476, 22.52], [7.054, 7.716, 19.221], [7.124, 2.881, 21.444], [2.001, 2.59, 17.242], [7.487, 8.767, 17.5], [8.876, 5.475, 22.522], [1.962, 7.254, 16.935], [5.379, 8.291, 17.478], [5.382, 0.213, 22.536], [1.883, 1.471, 20.956], [10.411, 3.573, 17.179], [8.879, 9.252, 21.13], [1.882, 0.213, 22.533], [9.257, 7.614, 17.146], [1.914, 1.203, 18.795], [5.442, 8.488, 15.322], [7.182, 4.694, 15.238], [1.461, 2.683, 11.354], [3.296, 4.95, 13.502], [6.808, 10.085, 15.87], [2.713, 3.291, 14.361], [3.642, 9.206, 17.754], [8.347, 3.702, 11.364], [10.159, 1.992, 15.517], [8.458, 0.893, 15.768], [8.646, 2.258, 17.345], [8.625, 4.811, 17.48], [9.342, 9.883, 11.0], [7.137, 7.441, 15.834], [10.251, 4.879, 13.517], [5.432, 1.052, 15.583], [4.143, 9.995, 15.833], [2.281, 10.23, 15.429], [8.615, 3.737, 13.258]]}, "structure_after_r2SCAN": {"cell_angstrom": [10.5, 10.5, 28.0], "elements": "Si O Si Si Si O O Si O O Si O O O O O Si O Si O O O O Si O Si Si O O O O Si O O O Si Si Si O O O Si Si Si Si O Si O O O O O O Si O O Si O O O O O O O O O Si O O Si O O Hf Hf O O O O Hf O Hf O O O O O O O Hf O O O O Hf Hf O O O Hf Hf O O Hf Hf O O O Hf O O O O O O O Hf Hf O Hf O O O O O O O O Hf O Hf O Hf Hf O O Hf O Hf O Hf O Hf Hf O Sc O O Sc Mg Mg O Mg O O O O Mg Mg O Mg O", "tags": "00010100000110000111010101100011010000111011011010101100001101001110101121222121112211121121222212212221221122112221221111221112121121122122111111111111111111111", "positions_angstrom": [[4.517, 4.554, 6.028], [3.075, 4.313, 6.721], [4.161, 9.939, 6.045], [10.369, 10.175, 12.132], [8.043, 7.101, 6.111], [4.299, 0.757, 10.04], [4.951, 3.144, 5.372], [3.866, 0.668, 8.526], [1.1, 3.578, 8.388], [8.564, 9.489, 8.477], [5.426, 1.963, 6.388], [6.825, -0.075, 10.316], [0.604, 2.987, 13.313], [9.339, 2.092, 8.116], [1.422, 2.11, 6.281], [8.844, 5.83, 5.514], [1.598, 0.598, 6.861], [0.408, 8.777, 12.835], [4.692, 2.24, 12.87], [0.953, 0.701, 11.504], [9.036, 8.365, 6.173], [5.819, 6.7, 11.946], [6.899, 2.22, 6.954], [2.487, 6.327, 15.824], [2.257, 0.732, 8.34], [6.821, 6.487, 10.684], [8.061, 9.382, 10.021], [7.51, 6.721, 7.608], [4.508, 1.939, 7.742], [8.569, 0.456, 6.219], [3.168, 7.093, 12.119], [2.252, 5.999, 12.876], [5.689, 4.797, 7.135], [4.935, 8.566, 13.523], [2.621, 10.382, 5.826], [6.006, 6.187, 7.907], [9.541, 4.578, 6.23], [8.461, 1.982, 6.735], [7.555, 7.905, 10.349], [5.772, 6.121, 9.471], [9.514, 6.89, 14.286], [9.264, 9.726, 7.009], [0.239, 7.93, 14.226], [4.648, 7.786, 12.168], [1.624, 3.633, 6.835], [9.727, 0.566, 13.381], [0.18, 1.627, 14.201], [5.227, 0.574, 5.574], [7.859, 5.337, 10.879], [0.638, 4.596, 5.97], [3.287, 2.624, 12.133], [5.017, 7.252, 7.186], [0.905, 5.463, 12.241], [5.336, 10.441, 10.975], [9.304, 4.631, 7.863], [4.519, 5.859, 5.037], [5.155, 7.275, 5.56], [0.322, 10.137, 7.054], [0.436, 8.952, 15.449], [5.328, 0.825, 12.341], [6.736, 7.377, 5.176], [3.933, 6.892, 15.575], [4.384, 8.617, 5.139], [4.37, 9.854, 7.685], [1.632, 6.846, 14.359], [9.989, 3.28, 10.36], [7.098, 3.432, 14.177], [8.979, 3.137, 5.713], [4.739, 8.948, 11.031], [10.008, 3.449, 8.748], [5.974, 3.287, 12.942], [1.701, 1.168, 14.478], [3.41, 2.752, 21.568], [1.602, 6.36, 19.02], [8.654, 1.341, 21.083], [3.413, 1.38, 23.043], [1.663, 3.87, 21.266], [6.842, -0.072, 18.888], [-0.088, 2.755, 21.564], [6.785, 2.62, 19.358], [5.261, 1.143, 19.076], [2.587, 4.701, 16.101], [5.159, 1.341, 21.082], [3.408, 6.64, 23.014], [4.244, 2.136, 14.445], [0.231, 7.821, 19.34], [8.874, 10.057, 17.392], [1.666, 9.127, 21.254], [5.066, 6.631, 18.948], [5.031, 2.25, 17.283], [6.911, 4.2, 23.087], [0.682, 4.82, 18.358], [3.408, 4.198, 23.089], [-0.086, 8.01, 21.535], [5.159, 5.348, 22.652], [8.659, 3.867, 21.272], [1.712, 10.062, 17.464], [3.417, 9.436, 23.073], [8.664, 0.085, 22.66], [0.041, 8.925, 17.698], [5.159, 3.868, 21.277], [-0.087, 4.2, 23.081], [6.914, 8.007, 21.539], [3.489, 3.732, 17.824], [-0.09, 6.64, 23.006], [5.156, 6.595, 21.06], [3.424, 2.583, 19.451], [8.535, 6.06, 16.013], [5.168, 9.124, 21.257], [1.663, 6.6, 21.056], [3.578, 0.124, 19.05], [6.947, 2.126, 15.161], [6.908, 1.382, 23.044], [-0.085, 9.438, 23.073], [-0.087, 1.381, 23.034], [8.758, 0.968, 19.042], [3.415, 8.007, 21.536], [6.908, 6.64, 23.015], [6.86, 3.511, 17.343], [3.355, 7.755, 19.386], [10.152, 4.716, 15.635], [-0.162, 2.415, 19.265], [8.655, 6.596, 21.057], [6.918, 9.437, 23.078], [5.46, 4.876, 17.862], [3.347, 5.294, 18.988], [-0.009, -0.077, 19.214], [1.662, 5.348, 22.645], [6.842, 7.608, 19.347], [6.908, 2.754, 21.57], [1.808, 2.476, 17.355], [7.28, 8.663, 17.636], [8.661, 5.348, 22.647], [1.762, 7.138, 17.05], [5.174, 8.172, 17.594], [5.166, 0.086, 22.661], [1.667, 1.344, 21.081], [10.218, 3.479, 17.283], [8.663, 9.125, 21.255], [1.666, 0.086, 22.659], [9.058, 7.524, 17.257], [1.707, 1.094, 18.916], [5.253, 8.393, 15.44], [7.02, 4.6, 15.33], [1.376, 2.586, 11.439], [3.093, 4.854, 13.582], [6.611, 9.995, 16.01], [2.555, 3.196, 14.476], [3.449, 9.107, 17.872], [8.364, 3.678, 11.416], [9.951, 1.925, 15.58], [8.256, 0.804, 15.895], [8.436, 2.154, 17.451], [8.44, 4.716, 17.577], [9.255, 9.8, 11.035], [6.937, 7.339, 15.966], [10.11, 4.829, 13.64], [5.248, 0.96, 15.683], [3.946, 9.896, 15.934], [2.081, 10.172, 15.562], [8.469, 3.669, 13.333]]}, "run_times": ["melt and quench of 2 cells with the learned potential PET-MAD, 64 runs (161 atoms): 1,972 to 5,791 s each on 4 vCPUs (AMD EPYC, Intel Xeon).", "r²SCAN relaxation, 128 runs (161 atoms): 85 to 767 s each on 16 vCPUs (AMD EPYC, Intel Xeon).", "HSE06 single point, 4 runs (161 atoms): 411 to 1,130 s each on 16 vCPUs (AMD EPYC, Intel Xeon)."]}